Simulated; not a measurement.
{"formula": "Mg2Ge2As3P", "space_group": "C2", "property": "effective masses", "method": {"name": "r²SCAN without spin–orbit coupling or phonons, as the bare bands' conductivity masses, averaged over each edge's carriers at 300 K", "program": "The DFT code and BoltzTraP2 26.3.1", "known_error": "In our tests against HSE06 with spin–orbit coupling, r²SCAN's mean masses were 8% off for the electrons of 12 semiconductors and 13% off for the holes of nine, which were mostly too light."}, "notes": ["A carrier's mass is the harmonic mean over directions.", "The distance to the next band is the least at one k-point, among the states within 0.1 eV of the edge.", "The remaining notes are on the crystal's structure and ground state.", "The gap in r²SCAN is typically 20 to 30% too narrow, by our tests."], "structure": {"cell": {"a": 12.412, "b": 5.932, "c": 5.891, "beta": 117.86}, "sites": [["Mg", "4c", 0.1209, 0, 0.8637], ["Ge", "4c", 0.1235, 0.488, 0.3786], ["As", "2a", 0, 0.7149, 0], ["As", "4c", 0.2501, 0.7412, 0.727], ["P", "2b", 0, 0.2742, 0.5]], "relaxed_in": "r²SCAN", "starting_structure": "a calculated one from the Open Quantum Materials Database"}, "values": {"electron_mass_mₑ": 0.22, "electron_masses_by_direction_mₑ": {"at 9° from the normal to the bc plane": 0.2, "along b": 0.22, "at 9° from c": 0.23}, "electron_density_of_states_mass_mₑ": 0.21, "effective_density_of_conduction_states_at_300_K_per_cm3": 2.4e+18, "conduction_bottom_at": "Γ", "distance_to_the_next_conduction_band_eV": 0.05, "hole_mass_mₑ": 0.4, "hole_masses_by_direction_mₑ": {"at 14° from the normal to the bc plane": 0.26, "at 14° from c": 0.56, "along b": 0.56}, "hole_density_of_states_mass_mₑ": 0.41, "effective_density_of_valence_states_at_300_K_per_cm3": 6.7e+18, "valence_top_at": "Γ", "distance_to_the_next_valence_band_eV": 0.15}, "ground_state": {"method": "r²SCAN", "program": "dft", "energy_above_hull_meV_per_atom": 12, "magnetic_order": "none"}, "run_times": {"this_property": ["r²SCAN single point with band energies (8 atoms, 60 k-points, bands at 85 k-points): 17 s on 4 vCPUs (AMD EPYC).", "r²SCAN single point with band energies, 4 runs (8 atoms, 60 k-points): from 18 s (bands at 266 k-points) to 23 s (bands at 320 k-points) on 16 vCPUs, summing to 84 s.", "BoltzTraP2, band interpolation and Boltzmann transport (8 atoms, 5 bands, 609 irreducible k-points): 7 s on 4 vCPUs (AMD EPYC).", "Together these used 24 vCPU-minutes."]}}